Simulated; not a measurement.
{"formula": "RbNpO3", "space_group": "Pm-3m", "property": "magnetic ground state among collinear orders", "method": {"name": "r²SCAN", "program": "dft", "known_error": "On compounds of Ce, Yb and the actinides in our tests, it told rightly whether a magnet has a net moment or is an antiferromagnet in 29 of 41, and gave moments to 30 of 43 that have no magnetic order."}, "notes": ["The moments are spins alone, and a site's is that within a sphere whose radius is about 0.4 of its atom's shortest bond.", "The values with spin–orbit coupling rest on a further run, with no atom moved and the spins started along c. All the others leave it out. A small change in an actinide's spin doesn't show that the coupling matters little.", "The polarisation is averaged over about 0.1 eV.", "A partly filled 5f shell has several states in r²SCAN, and a calculation can end in one that is up to 0.1 eV per atom above the lowest, with another gap and another ranking of the magnetic orders.", "The moments on neptunium are the spins alone, without the orbital moment, which opposes the spin and is usually as large or larger. The real moments on neptunium, and their order, may be quite different, or they may vanish.", "r²SCAN can give a metal moments that are too large, or that the real one lacks, and can choose the wrong order."], "caution": "Some of these results are doubtful; see the notes after them.", "values": {"magnetic_order": "ferromagnetic", "kind_of_order_is_decided_in_this_method": false, "net_moment_μB_per_formula_unit": 2.0, "magnetisation_T": 0.29, "site_moments_μB": {"Np": 1.84, "O": -0.07}, "spin_polarisation_at_fermi_level_percent": 100, "whole_band_gap_of_the_insulating_spin_eV": 2.74, "with_spin_orbit": {"sizes_of_spin_moments_μB": {"Np": 1.7}, "net_spin_moment_μB_per_formula_unit": 1.87}, "without_it_on_the_same_k_points": {"sizes_of_spin_moments_μB": {"Np": 1.83}, "net_spin_moment_μB_per_formula_unit": 2.0}, "list_of_orders_from_another_structure_or_filling": [{"order": "spins opposed in 1/3 of the Np–Np pairs at 4.31 Å", "energy_meV_per_magnetic_atom": -134}, {"order": "spins opposed in all of the Np–Np pairs at 4.31 Å", "energy_meV_per_magnetic_atom": -1.7}, {"order": "parallel spins", "energy_meV_per_magnetic_atom": 0}, {"order": "spins opposed in 2/3 of the Np–Np pairs at 4.31 Å", "energy_meV_per_magnetic_atom": 206}]}, "structure": {"cell": {"a": 4.309}, "sites": [["Rb", "1a", 0, 0, 0], ["Np", "1b", 0.5, 0.5, 0.5], ["O", "3c", 0, 0.5, 0.5]], "relaxed_in": "r²SCAN", "starting_structure": "a calculated one from the Materials Project"}, "ground_state": {"method": "r²SCAN", "program": "dft", "energy_above_hull_meV_per_atom": 53}, "notes_on_the_results": {"notes": ["By their coarse meshes of k-points, the list's energies can be several meV off.", "The runs in the list of orders had another structure, spin state or filling of the orbitals than the ground state, so their energies don't measure the coupling of its spins.", "The magnetic order is undecided, since the lowest states are too close to rank with confidence. One of them has opposed spins and no net moment, and the values are for another. The pairs that O bridges at over 140° are Np–O–Np at 4.31 Å (180°).", "This is the lowest state found from 20 collinear starts. The list's distances and energies, per Np, are from rougher runs with fewer k-points, on one structure close to the final one. With the two compared states relaxed and with the full k-points, the best other state lies 2.5 meV per Np higher.", "Parallel spins gain 229 meV per Np on leaving the crystal's symmetry, under which the electrons share a degenerate level's orbitals equally. That comes from filling some of those orbitals rather than others, together with the distortion, and mostly from the filling if the atoms hardly move.", "Spin–orbit coupling, which the search of orders leaves out, splits an f shell's levels by itself, so the real crystal may gain nothing by distorting.", "A distortion to a lower symmetry strains the crystal by up to 0.8%, which is averaged out in the structure that is given.", "It is a half-metal, with its gap in the minority spin. r²SCAN puts the filled 5f levels of neptunium too high and the empty ones too low, which can close a gap, and then makes its magnetic order and spin polarisation unreliable. Such salts are usually insulators, so the real crystal may well have a gap.", "Spin–orbit coupling takes the ground state's density of states at the Fermi level from 0.11 to 0.17 per eV per atom."]}}